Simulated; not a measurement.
{"formula": "CaFeSi2O6", "space_group": "C2/c", "property": "band gap and magnetic moments under pressure", "method": {"name": "r²SCAN+U (U = 2.5 eV on Fe), from cells of slightly less and more volume with the shape and atoms relaxed, at 0 K", "program": "dft", "known_error": "In our tests of r²SCAN on nine mostly stiff crystals without moments, the gap's dE/d ln V was on average 1.0 eV from the measured one and its dE/dP 7 meV per GPa, though a soft crystal's error per GPa can be many times that, and those tests say nothing of a magnet's slopes."}, "notes": ["The remaining notes are on the crystal's structure and ground state.", "In our tests on oxides, the gap in r²SCAN with a U missed measured ones by 0.5 eV on average, and was about as often too wide as too narrow.", "r²SCAN+U can choose the wrong magnetic order, or give one to a crystal that really has none."], "caution": "Some of these results are doubtful; see the notes after them.", "values": {"gap_slope_with_pressure_meV_per_GPa": 9.5, "gap_slope_with_log_volume_eV": -1.07, "least_direct_gap_slope_with_log_volume_eV": -0.99, "log_moment_slope_with_log_volume": 0.02, "hydrostatic_bulk_modulus_GPa": 112}, "measured": ["The measured bulk modulus is 120.4 GPa, at room temperature, by Brillouin scattering, on a single crystal (quoted by Fan et al., American Mineralogist, 2020).", "Crystals usually soften as they warm, so a modulus that is measured at room temperature tends to lie below the true one at 0 K.", "Measured: bulk modulus 119 GPa (hedenbergite, powder, isothermal, pressure derivative assumed 4, static compression).", "Measured: bulk modulus 118 GPa (single crystal, single-crystal X-ray P-V data to 9.97 GPa).", "Measured: bulk modulus 119 GPa (hedenbergite, K' assumed 4, DAC powder XRD)."], "structure": {"cell": {"a": 9.848, "b": 9.034, "c": 5.256, "beta": 104.67}, "sites": [["Ca", "4e", 0, 0.1999, 0.25], ["Fe", "4e", 0, 0.5912, 0.25], ["Si", "8f", 0.2117, 0.0926, 0.7658], ["O", "8f", 0.1199, 0.4085, 0.1546], ["O", "8f", 0.1359, 0.2461, 0.6751], ["O", "8f", 0.1499, 0.0197, 0.006]], "relaxed_in": "r²SCAN+U (U = 2.5 eV on Fe)", "starting_structure": "a measured one from the Crystallography Open Database"}, "ground_state": {"method": "r²SCAN+U", "program": "dft", "energy_above_hull_meV_per_atom": 0, "band_gap_eV": 3.14, "magnetic_order": "antiferromagnetic"}, "notes_on_the_results": {"notes": ["With 2% less and more volume (steps of 0.02 in ln V), and the shape and atoms relaxed, in the same magnetic order, the pressure changes by +2.39 and −2.08 GPa, which is a bulk modulus of 112 GPa. Each 1% of volume changes a by 0.31%, b by 0.41% and c by 0.38%, and the angles too.", "The r²SCAN+U gap changes by +24 meV when squeezed and by −19 meV when stretched, so dE/d ln V is −1.07 eV and dE/dP is 9.5 meV per GPa.", "The least direct gap changes by +21 meV when squeezed and by −19 meV when stretched, so its dE/d ln V is −0.99 eV and its dE/dP is 8.9 meV per GPa.", "The integral of the spin density's size, which is 0.40 μB per atom, changes by −0.03% when squeezed and by +0.03% when stretched, so d ln m/d ln V is 0.02.", "A slope of under 1 eV in the volume is within the method's error, so even its sign is unsure."]}, "run_times": {"this_property": ["r²SCAN+U relaxation in a fixed cell, 7 runs (40 atoms, 84 k-points, spin-polarised): from 41 s (2 steps) to 87 s (6 steps) on 16 vCPUs (AMD EPYC), summing to 7.8 min.", "r²SCAN+U single point with band energies, 3 runs (40 atoms, 84 k-points, bands at 57 k-points, spin-polarised): 50 to 71 s each on 16 vCPUs (AMD EPYC), summing to 2.9 min.", "Together these used 2.9 vCPU-hours."]}}